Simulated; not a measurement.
{"formula": "Ba2YbOsO6", "space_group": "Fm-3m", "property": "magnetic ground state among collinear orders", "method": {"name": "r²SCAN", "program": "dft", "known_error": "On compounds of Ce, Yb and the actinides in our tests, it told rightly whether a magnet has a net moment or is an antiferromagnet in 29 of 41, and gave moments to 30 of 43 that have no magnetic order. Its competing phases and elements may have used any of our builds. Put on one zero, their energies agreed within 0.13 meV per atom in nine of ten, but about one magnetic run in fifty ended in another state."}, "notes": ["The moments are spins alone, and a site's is that within a sphere whose radius is about 0.4 of its atom's shortest bond. That holds only a third to three quarters of a 4d or 5d ion's spin.", "The values with spin–orbit coupling rest on a further run, with no atom moved and the spins started along c. All the others leave it out.", "r²SCAN binds trivalent Yb too weakly, by about 0.6 eV for each Yb atom beyond its usual error, and divalent YbCl₂ by 0.4, in our tests against measurement. It also puts Yb's filled 4f levels too high, which narrows the gap of a compound of divalent Yb or closes it.", "The ground state's two gaps alone don't show whether spin–orbit coupling has inverted the bands.", "Beside the open 4f shell of trivalent Ce, Eu or Yb, the gap in r²SCAN usually opens at the 4f levels, and was 4 to 8 times too narrow in our tests on five oxides.", "The magnetic orders were compared without spin–orbit coupling, which is strong on Os, and can change which is lowest."], "caution": "Some of these results are doubtful; see the notes after them.", "structure": {"cell": {"a": 8.32}, "sites": [["Ba", "8c", 0.25, 0.25, 0.25], ["Yb", "4a", 0, 0, 0], ["Os", "4b", 0.5, 0.5, 0.5], ["O", "24e", 0.2642, 0, 0]], "relaxed_in": "r²SCAN", "starting_structure": "a calculated one from the Alexandria database"}, "values": {"magnetic_order": "antiferromagnetic", "kind_of_order_is_decided_in_this_method": false, "net_moment_μB_per_formula_unit": 0.0, "site_moments_μB": {"Yb": [0.85, -0.85], "Os": [1.28, -1.28], "O": [0.1, -0.1]}, "with_spin_orbit": {"sizes_of_spin_moments_μB": {"Yb": 0.78, "Os": 1.24}}, "without_it_on_the_same_k_points": {"sizes_of_spin_moments_μB": {"Yb": 0.85, "Os": 1.28}}, "list_of_orders": [{"order": "the ground state's order (spins opposed in 2/3 of the Os–Os pairs at 5.88 Å and 2/3 of the Os–Yb pairs at 4.16 Å)", "energy_meV_per_magnetic_atom": -58}, {"order": "spins opposed in 2/3 of the Os–Os pairs at 5.88 Å and 1/3 of the Os–Yb pairs at 4.16 Å", "energy_meV_per_magnetic_atom": -54}, {"order": "spins opposed in half of the Os–Os pairs at 5.88 Å and half of the Os–Yb pairs at 4.16 Å", "energy_meV_per_magnetic_atom": -44}, {"order": "Os opposed to Yb (spins opposed in none of the Os–Os pairs at 5.88 Å and all of the Os–Yb pairs at 4.16 Å)", "energy_meV_per_magnetic_atom": -26}, {"order": "parallel spins", "energy_meV_per_magnetic_atom": 0}]}, "ground_state": {"method": "r²SCAN", "program": "dft", "energy_above_hull_meV_per_atom": 0}, "notes_on_the_results": {"notes": ["By their coarse meshes of k-points, the list's energies can be several meV off.", "The magnetic order is undecided, since the states that were compared may fill their orbitals differently. The values are for the one that ends lowest. Os spins are opposed in 2/3 of the Os–Os pairs at 5.88 Å and in none at 8.32 Å. Yb spins are opposed in 2/3 of the Yb–Yb pairs at 5.88 Å and in none at 8.32 Å. The spins form alternating (110) layers, 2.9 Å apart.", "This is the lowest state found from 22 collinear starts. The list's distances and energies, per Yb or Os atom, are from rougher runs with fewer k-points, on one structure close to the final one. With the two compared states relaxed and with the full k-points, this state lies 58 meV per Yb or Os atom below parallel spins.", "Parallel spins weren't found with it split alike, so the difference between the two isn't a coupling of spins alone.", "A distortion to a lower symmetry shifts atoms by up to 0.03 Å, which is averaged out in the structure that is given."]}}